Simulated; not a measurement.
{"formula": "Na3Ca2PaO6", "space_group": "C2/m", "property": "orbital make-up of the electronic states", "method": {"name": "r²SCAN, with Löwdin's projections of the states", "program": "our DFT code", "known_error": "In our tests on 61 crystals, our DFT code and VASP agreed within 0.05 eV on a centre and 1 point on a share nine times in ten, but another choice of orbitals often changes a share by 10 to 60% of itself, and typically moves a centre by 0.1 eV, or by 0.3 for an early metal's d and 0.7 for a metal's p."}, "notes": ["Our DFT code projects the states on free atoms' orbitals, made orthogonal by Löwdin's method, and our own script averages over energy, so counts and shares are approximate.", "A shell's centre is the mean energy of the middle 80% of its filled states, over all its element's atoms, and its marks are the means around their 10% and 90% points. Its count includes its share of the bonds, so a formally empty shell has one too.", "What a shell has below the lowest energy that is counted, as in the 2s bands of N, O and F, is left out, so its count can be short.", "Energies are from the valence-band top, and states are counted down to −12 eV. A shell may have gaps between its marks, so its centre is a mean and needn't be a level. Weight in a distant band can pull a mark far out, and the centre too.", "In reality the 5f states of Pa are much changed by spin–orbit coupling and by correlation, which are left out, so their figures are only a rough guide.", "The shares of the highest filled and the lowest empty state are means over any states that are degenerate with them. Those within 0.3 eV can differ, since a flatter band nearby can outweigh that state.", "The rest of the states lies in shells that aren't named, such as most elements' outer s, or in no orbital, as between the atoms. Most metals' empty p shells aren't projected on, so their neighbours' counts and shares take in part of that weight.", "The empty d shell of Ca is projected on for the shares, and not for the counts.", "The d shells of Ca and Pa are wide enough to take in part of the neighbours' states, so their weight in the filled states can be too high.", "The remaining notes are on the crystal's structure and ground state.", "Few compounds of Pa have been made, so a missing competing phase is likelier than usual.", "Where empty 5f levels set the gap, that in r²SCAN can be far narrower than a hybrid functional's, and we haven't tested it against measurement.", "With spin–orbit coupling a gap in r²SCAN is usually too narrow, so it needn't be nearer the real one than the gap without."], "values": {"filled_shells": {"Pa 6d": {"electrons_per_atom": 1.7, "centre_eV": -2.43, "lower_mark_eV": -2.8, "upper_mark_eV": -1.8}, "Pa 5f": {"electrons_per_atom": 1.5, "centre_eV": -1.16, "lower_mark_eV": -1.9, "upper_mark_eV": -0.3}, "O 2p": {"electrons_per_atom": 5.0, "centre_eV": -1.36, "lower_mark_eV": -2.5, "upper_mark_eV": -0.3}}, "shares_within_0.3_eV_of_the_valence_band_top_percent": {"O 2p": 83, "Pa 5f": 6, "Ca 3d": 3, "the rest": 8}, "shares_within_0.3_eV_of_the_conduction_band_bottom_percent": {"Pa 5f": 95, "Ca 3d": 3, "O 2p": 1, "the rest": 1}, "shares_of_the_highest_filled_state_percent": {"O 2p": 83, "Pa 5f": 7, "Ca 3d": 3, "the rest": 8}, "shares_of_the_lowest_empty_state_percent": {"Pa 5f": 93, "Ca 3d": 5, "O 2p": 1, "the rest": 1}}, "structure": {"cell": {"a": 5.944, "b": 10.291, "c": 5.83, "beta": 109.97}, "sites": [["Na", "2a", 0, 0, 0], ["Na", "4g", 0, 0.3283, 0], ["Ca", "4h", 0, 0.1665, 0.5], ["Pa", "2d", 0, 0.5, 0.5], ["O", "4i", 0.2609, 0, 0.7131], ["O", "8j", 0.2284, 0.344, 0.7179]], "relaxed_in": "r²SCAN", "starting_structure": "a calculated one from the Alexandria database"}, "ground_state": {"method": "r²SCAN", "program": "our DFT code", "energy_above_hull_meV_per_atom": 0, "magnetic_order": "none"}, "run_times": {"this_property": ["Our DFT code, r²SCAN single point with density of states, 2 runs (12 atoms, 5×5×5 k-mesh, 1,210-point k-mesh for the density of states): 14 to 16 s each on 16 vCPUs (AMD EPYC).", "Of these, the runs added for the analysis of the shells (methods run: r²SCAN) used 3.7 vCPU-minutes.", "Of these, the runs added for the analysis of the band edges (methods run: r²SCAN) used 4.3 vCPU-minutes.", "A calculation may also rest on runs that weren't added for it."]}}